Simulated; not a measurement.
{"formula": "YCrO4", "space_group": "I4_122", "property": "the thermal expansion, the Grüneisen parameter, and the volume and bulk modulus when warm", "method": {"name": "quasi-harmonic phonons, starting from the crystal as relaxed in r²SCAN+U (U = 1 eV on Cr)", "program": "The DFT code; the learned potential PET-OMat", "settings": {"functional": "r2SCAN+U", "axes": false}, "run_in": "r²SCAN+U", "by_quantity": ["bulk modulus: r²SCAN+U, Reuss's bound at 300 K", "Grüneisen parameter: r²SCAN+U, quasi-harmonic to first order, at 300 K", "heat capacity: r²SCAN+U, quasi-harmonic to first order, at constant pressure, with the electrons' part, if any, at 300 K", "linear thermal expansion: r²SCAN+U, quasi-harmonic to first order, at 300 K; a mean over directions", "mean linear thermal expansion: r²SCAN+U, quasi-harmonic to first order; a mean over directions"], "in_general": "Phonons at a few wavevectors are calculated with the crystal pulled and pushed, after relaxing it in the chosen functional. Grüneisen's relation gives the expansion, at the volume of 0 K. Further anharmonicity and magnetic disorder are left out. For 50 simple crystals at 300 K, PBEsol and r²SCAN were typically 5–10% off measurement, and one time in ten a quarter off (Adachi, 2009; Corruccini and Gniewek, 1961; others). The DFT code gives the forces and stresses. Our own scripts take the compliance and the phonons by finite differences, and sum over the modes. Learned potentials, on structures that they relaxed, usually guide the choice of wavevectors and swelling.", "caveats": ["Learned potentials only chose its wavevectors and screened its stability.", "This first-order formula was chosen here over the full quasi-harmonic one because it matched measured expansions better, and this crystal may have been among those compared."]}, "caution": "Some of these results are doubtful; see the notes after them.", "values": {"mean_linear_thermal_expansion_at_300_K_by_r²SCAN+U_in_10⁻⁶/K": 3.7, "mean_linear_thermal_expansion_from_300_to_1000_K_by_r²SCAN+U_in_10⁻⁶/K": 4.8, "mean_Grüneisen_parameter_at_300_K_by_r²SCAN+U": 0.63, "thermal_pressure_coefficient_at_300_K_by_r²SCAN+U_in_MPa/K": 1.48, "Reuss_bulk_modulus_at_300_K_by_r²SCAN+U_in_GPa": "130.7 (and 135.2 at 0 K without vibrations)", "heat_capacity_at_constant_pressure_at_300_K_by_r²SCAN+U_in_J/(K·mol_of_atoms)": 18.8, "volume_at_300_K_with_vibrations_by_r²SCAN+U_in_Å³_per_atom": "13.26 (and 13.17 without them)", "mean_linear_thermal_expansion_at_300_K_in_the_full_quasi-harmonic_approximation_by_r²SCAN+U_in_10⁻⁶/K": 3.8, "share_of_the_positive_part_of_the_expansion_at_300_K_that_modes_with_a_negative_Grüneisen_parameter_cancel_by_r²SCAN+U_in_%": 22}, "structure": {"cell": {"a": 7.114, "c": 6.245}, "sites": [["Y", "4a", 0, 0, 0], ["Cr", "4b", 0, 0, 0.5], ["O", "16g", 0.0049, 0.6829, 0.9237]], "relaxed_in": "r²SCAN+U (U = 1 eV on Cr)", "starting_structure": "a measured one from the Crystallography Open Database"}, "notes_on_the_results": {"notes": ["Thermal expansion, quasi-harmonic to first order, in the DFT code with r²SCAN+U. The phonons are frozen waves at 3 special wavevectors, in supercells of up to 48 atoms, with the crystal pulled and pushed by up to 0.8%. As a check, a set that samples the zone more coarsely (2 special wavevectors, in supercells of up to 24 atoms) gives a mean coefficient of 4.0 × 10⁻⁶/K and a mean Grüneisen parameter of 0.67. Both sets were chosen by the learned potential PET-OMat, which gives 4.8 × 10⁻⁶/K for the mean coefficient, on a structure that the potential relaxed and DFT didn't.", "At 300 K the mean linear coefficient is 3.7 × 10⁻⁶/K. The mean coefficient is 2.9 at 200 K, 4.3 at 400 K, 4.6 at 500 K, 5.0 at 700 K, 5.2 at 1000 K and 5.3 at 1300 K, and averages 4.8 from 300 to 1000 K. The modes and the stiffness are kept as at 0 K, so a real crystal's coefficient usually rises further when hot. At 100 K these wavevectors give 1.2, which may be far off, since they stand poorly for the lowest modes.", "At 300 K the coefficient is the mean Grüneisen parameter, 0.63, times the heat capacity, 2.36 J/(K cm³), over three times the bulk modulus, 131.8 GPa by Reuss's bound, all at the volume that zero-point motion gives at 0 K. The first two multiply to the thermal pressure coefficient, by which the pressure rises at fixed volume: 1.48 MPa/K. The full quasi-harmonic approximation, which lets the crystal soften as it swells and here, as a simplification, takes each frequency as a straight line in the strain, gives 3.8 × 10⁻⁶/K, and in insulators tends to overshoot.", "The lowest third of the modes, at 150 cm⁻¹ on average and with 43% of their kinetic energy on O, have a Grüneisen parameter of 0.27, and add 0.7 × 10⁻⁶/K to the mean coefficient. For the middle third (287 cm⁻¹, 76% on O) those are 0.92 and 2.1, and for the highest (688 cm⁻¹, 80% on O) 0.84 and 1.0. In the coarser set of wavevectors the parameters differ from these by up to 0.09, and the frequencies by up to 1%.", "Modes with a negative Grüneisen parameter, which stiffen as the crystal swells, take 1.0 × 10⁻⁶/K from the mean coefficient, which is 22% of what the rest adds. In the coarser set that share is 25%. They lie at 118 cm⁻¹ on average, with 70% of their kinetic energy on O.", "Zero-point motion changes the static crystal's volume by +0.52%, and warming to 300 K by a further +0.17%, which makes 13.26 Å³ per atom. That takes the bulk modulus from the static crystal's 135.2 GPa to 130.7. The heat capacity at 300 K is 18.8 J/(K·mol of atoms) at constant volume, and 18.8 at constant pressure.", "The calculated modes' frequencies follow, in cm⁻¹ at the volume of 0 K, with each one's Grüneisen parameter under an even pressure in brackets. At q = (0, 0, 1/2), which stands for 25.0% of the zone: 81 (0.10), 85 (−0.24), 108 (0.06), 112 (−0.03), 116 (−4.98), 141 (−0.45), 145 (−0.47), 180 (1.43), 198 (0.12), 202 (−0.03), 212 (2.68), 215 (2.74), 224 (1.14), 253 (−0.32), 262 (2.49), 265 (2.95), 268 (0.70), 289 (1.16), 295 (1.14), 299 (0.13), 309 (0.17), 320 (−0.13), 340 (−0.03), 355 (0.01), 368 (0.70), 407 (0.74), 414 (0.78), 458 (0.84), 752 (0.90), 773 (1.23), 775 (0.87), 819 (0.94), 831 (0.95), 849 (0.82), 864 (0.82), 938 (0.91). At q = (1/2, 0, 0), which stands for 50.0% of the zone: 43 (−2.72), 74 (0.31), 127 (0.93), 133 (−2.26), 143 (0.55), 155 (1.38), 155 (1.83), 162 (1.13), 174 (−0.65), 178 (0.02), 193 (0.84), 206 (0.53), 221 (2.13), 243 (1.28), 244 (1.76), 256 (2.81), 258 (0.48), 267 (1.49), 279 (1.60), 296 (−0.23), 304 (0.34), 338 (0.16), 340 (0.16), 377 (0.19), 396 (0.43), 412 (0.95), 428 (0.59), 428 (1.00), 749 (0.97), 792 (0.93), 802 (0.96), 807 (1.00), 825 (0.94), 852 (0.90), 870 (0.91), 910 (0.88). At q = (1/2, 1/2, 1/2), which stands for 25.0% of the zone: 2 × 130 (−0.22), 2 × 131 (0.54), 2 × 148 (1.98), 2 × 148 (0.37), 2 × 194 (1.11), 2 × 216 (0.59), 2 × 241 (1.05), 2 × 249 (1.68), 2 × 266 (1.61), 2 × 285 (0.38), 2 × 323 (−0.32), 2 × 360 (−0.04), 2 × 399 (0.73), 2 × 431 (1.03), 2 × 755 (1.08), 2 × 799 (0.94), 2 × 826 (0.90), 2 × 912 (0.87). Here q is in the reciprocal axes of the conventional cell.", "In DFT the crystal is stable at the wavevectors that were calculated, near the volume that zero-point motion gives it, and hasn't been tested elsewhere. It is stable throughout the zone in the learned potential PET-OMat, on a structure that the potential relaxed and DFT didn't. Left out are defects, melting and other changes of phase, and any anharmonicity beyond the modes' shift with strain. The spins keep their order at 0 K, so what its loss does to the volume, which makes Invar and other magnets shrink, is left out too."], "on_the_method": {"caveats": ["The modes and the stiffness are kept as at 0 K, so a real crystal's coefficient usually rises further when hot. At 100 K these wavevectors give 1.2, which may be far off, since they stand poorly for the lowest modes."]}}, "run_times": {"this_calculation": ["The learned potential PET-OMat, relaxation, and quasi-harmonic phonons in supercells (12-atom unit cell): 62 s on 4 vCPUs (AMD EPYC).", "r²SCAN+U single point, 14 runs (12 atoms, 7×7×7 k-mesh, spin-polarised): 21 to 32 s each on 4 vCPUs (AMD EPYC), summing to 5.8 min.", "r²SCAN+U single point, 70 runs (spin-polarised): from 58 s (24 atoms, 168 k-points) to 6.2 min (48 atoms, 100 k-points) on 16 vCPUs, summing to 3.3 h.", "Together these used 53 vCPU-hours."]}}